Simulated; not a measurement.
{"formula": "Li2B6O9F2", "space_group": "Cc", "property": "point defect", "of": {"defect": "Mg on Li's site", "site": ["Li", "4a", 0.0807, 0.2545, 0.17]}, "method": {"name": "HSE06 supercell at one k-point, with the atoms held where r²SCAN left them after a search in PBEsol, and corrected for its size", "program": "VASP 6.6.1, with our DFT code for the band gap and the permittivities, and pydefect 0.10.1 for the correction"}, "notes": ["The remaining notes are on the crystal's structure and ground state.", "The gap in r²SCAN is typically 20 to 30% too narrow, by our tests."], "caution": "Some of these results are doubtful; see the notes after them.", "structure": {"cell": {"a": 4.817, "b": 16.19, "c": 10.027, "beta": 91.91}, "sites": [["Li", "4a", 0, 0.036, 0], ["Li", "4a", 0.0807, 0.2545, 0.17], ["B", "4a", -0.007, 0.0951, 0.707], ["B", "4a", 0.039, 0.3683, 0.6027], ["B", "4a", 0.2295, 0.2573, 0.4608], ["B", "4a", 0.245, 0.4663, 0.765], ["B", "4a", 0.3429, 0.1634, 0.8754], ["B", "4a", 0.4835, 0.148, 0.3419], ["O", "4a", 0.0235, 0.269, 0.3651], ["O", "4a", 0.1549, 0.4178, 0.868], ["O", "4a", 0.1813, 0.153, 0.7664], ["O", "4a", 0.192, 0.4442, 0.6355], ["O", "4a", 0.2514, 0.3057, 0.5701], ["O", "4a", 0.342, 0.1174, 0.9892], ["O", "4a", 0.3822, 0.1636, 0.2157], ["O", "4a", 0.3951, 0.4656, 0.3027], ["O", "4a", 0.4248, 0.1974, 0.4483], ["F", "4a", 0.1241, 0.054, 0.6004], ["F", "4a", 0.2654, 0.3597, 0.1516]], "relaxed_in": "r²SCAN", "starting_structure": "a calculated one from the Materials Project"}, "values": {"host_band_gap_eV": 8.12, "stable_charges": [1, -1, -3], "transition_levels": [{"charges": "+1/-1", "above_valence_band_eV": 5.76, "below_conduction_band_eV": 2.35}, {"charges": "-1/-3", "above_valence_band_eV": 7.36, "below_conduction_band_eV": 0.75}]}, "ground_state": {"method": "r²SCAN", "program": "our DFT code", "energy_above_hull_meV_per_atom": 0, "magnetic_order": "none"}, "notes_on_the_results": {"notes": ["Charges from +1 to −3 were calculated, in a supercell of 114 atoms whose images lie 10.9 Å apart. There, at one mean-value k-point, away from Γ, VASP relaxed 20 defect structures with PBEsol, and then, with r²SCAN, the best at each charge that the defect held. A relaxation stops, often at its first step in the second functional, once it is predicted to gain under 4 meV more in the first or 8 meV in the second, and that gain is counted. One that runs out of steps may have up to 50 meV left. The size correction (after Kumagai and Oba) uses a static permittivity of 4.5 to 4.9 by axis. Of two sites it is on the one that is lowest at a charge of +1, by 0.10 eV in PBEsol. Its other charges were started only there, and on another site its levels may differ.", "VASP then ran HSE06 on five of the defect's structures and on the perfect cell, with the atoms held. Those are the states that were stable in r²SCAN or might become so, and the hybrid hasn't tested any other charge. The valence-band top is the perfect cell's highest level, moved by r²SCAN's step from its k-point to the true top, and the gap of 8.1 eV is HSE06's by our DFT code.", "As the Fermi level rises through the gap, the defect's charge goes from +1 to −1, then −3. (+1/−1) lies 5.76 eV above the valence-band top and 2.35 eV below the conduction-band bottom. It takes more than one electron at once (negative U), and there the charge 0 lies 0.70 eV higher. (−1/−3) lies 7.36 eV above the valence-band top and 0.75 eV below the conduction-band bottom. It takes more than one electron at once (negative U), and there the charge −2 lies 0.16 eV higher.", "Counting from the valence-band top, the study from r²SCAN's energies, in the same gap, has (+1/−1) at 5.72 eV; (−1/−3) at 7.28 eV.", "At a charge of +1, it has 1 F at 1.92 Å and 4 O at 2.03 to 2.26 Å, where Li had 1 F at 1.93 Å and 4 O at 2.00 to 2.45 Å. At a charge of −1, it has 1 F at 1.93 Å and 5 O at 1.95 to 2.44 Å, where Li had 1 F at 1.93 Å and 4 O at 2.00 to 2.45 Å, and lies 0.5 Å off the site, and 2 B atoms have moved 0.7 to 0.8 Å off their sites. At a charge of −3, it has 4 O at 1.98 to 2.05 Å and 1 F at 2.03 Å, where Li had 1 F at 1.93 Å and 4 O at 2.00 to 2.45 Å (of which 1 O is now 2.78 Å away), and lies 0.9 Å off the site, and 2 B atoms have moved 0.9 to 1.1 Å off their sites.", "At a charge of −3 at least one starting structure didn't settle, or rearranged the whole cell, and is left out.", "This Mg has its usual valence at a charge of +1, so at −1 and −3 the last electrons may be trapped on the host's atoms beside it, or lie in its own 3s shell. Only the nearest neighbours are listed, so longer bonds may be left out.", "In the study in r²SCAN, the last electron at a charge of −3 is bound hardly more deeply, if at all, than one that traps itself in the perfect crystal, which gains perhaps 1.62 eV with its self-interaction avoided. So it may belong or pass to the host, and that charge may not be stable. HSE06 often makes so wide a gap too narrow, by a few tenths of an eV or, in the widest, by over 2 eV, so levels may lie further from one edge or both than is given, and one just inside the true gap may be missed."], "on_the_method": {"known_error": "Twenty donors' levels were 0.13 eV from measured ones on average, but the eight deeper than 0.1 eV were 0.3 off and the worst 1.2."}}, "run_times": {"this_property": ["Our DFT code, r²SCAN single point (38 atoms, 30 k-points): 26 s on 4 vCPUs (Intel Xeon).", "Our DFT code, HSE06 single point with band energies (38 atoms, 20 k-points, bands at 1 k-point): 94 s on 16 vCPUs (AMD EPYC).", "Our DFT code, r²SCAN single point with band energies (38 atoms, 48 k-points, bands at 4 k-points): 9 s on 16 vCPUs (AMD EPYC).", "Our DFT code, r²SCAN DFPT Γ-point phonons, permittivity and Born charges with their ground state (38 atoms, 30 k-points, further k-points of its own for the field's response): 99 s on 16 vCPUs (AMD EPYC).", "pydefect, finite-size charge corrections, 25 runs: 2 to 4 s each on 4 vCPUs, summing to 62 s.", "Its runs, timed or not, include those on the perfect crystal, and the semilocal search for the defect's structures."]}}